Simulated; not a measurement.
{"formula": "Fe2C2N3H3F5", "space_group": "C2/c", "property": "lattice thermal conductivity", "of": {"temperature_K": 300}, "method": {"name": "the phonons' Boltzmann equation with three-phonon, four-phonon and isotope scattering but none by electrons or spins, and wave-like tunnelling between branches, on forces from r²SCAN", "program": "The DFT code, phono3py 4.13 and FourPhonon 1.3, with our own scripts for the force constants", "known_error": "In our tests near 300 K, some in PBEsol, crystals that were too anharmonic for this method or had imaginary modes came out at 0.3 to 4 times the measured value."}, "notes": ["The forces are those of the antiferromagnetic state that was calculated, at 0 K. Heat that the spins carry is left out, and so is their scattering of phonons. That scattering would lower the lattice's part, above all where the spins are disordered. In r²SCAN the crystal has no gap, or one of under 0.1 eV. Heat that electrons carry, which is most of a good metal's, is left out, and so is their scattering of phonons. In our test, InAs, InSb and black phosphorus, whose calculated gaps are under 0.1 eV, came within 13% of their measured conductivities. Cu, TiC and θ-TaN came within 15% of the lattice's part in published calculations that have that scattering, but W was 4 times as high. Al was about 2 to 3.5 times as high as published even without it. TiN, HfN, TaC and NbC, which were checked for their high values, were 4 to 9 times as high as published lattice parts.", "An element's sites are numbered in the order in which the structure lists them.", "The supercells' electrons are smeared by 0.2 eV, which weakens any anomaly that comes from the Fermi surface.", "Wavevectors q are in the reciprocal axes of the conventional cell.", "The remaining notes are on the crystal's structure and ground state.", "Without a U, r²SCAN can turn an insulating oxide or halide with moments into a metal.", "r²SCAN can give a metal moments that are too large, or that the real one lacks, and can choose the wrong order."], "caution": "Some of these results are doubtful; see the notes after them.", "values": {"conductivity_W_per_m_K": null}, "structure": {"cell": {"a": 11.699, "b": 9.462, "c": 7.479, "beta": 129.09}, "sites": [["Fe", "4a", 0, 0, 0], ["Fe", "4c", 0.25, 0.25, 0], ["C", "8f", 0.1177, 0.4552, 0.3818], ["N", "4e", 0, 0.3695, 0.25], ["N", "8f", 0.0755, 0.4122, 0.8345], ["H", "4e", 0, 0.2613, 0.25], ["H", "8f", 0.2294, 0.4193, 0.5071], ["F", "4e", 0, 0.076, 0.25], ["F", "8f", 0.1503, 0.139, 0.7091], ["F", "8f", 0.1522, 0.1386, 0.0878]], "relaxed_in": "r²SCAN", "starting_structure": "a measured one from the Crystallography Open Database"}, "ground_state": {"method": "r²SCAN", "program": "dft", "energy_above_hull_meV_per_atom": 98, "magnetic_order": "antiferromagnetic"}, "notes_on_the_results": {"notes": ["The conductivity isn't settled, since the calculation gives its phonons a mean width of 23.6% of their frequencies, counting none as over 100%, which is too wide for the method, whose limit is 8%. That width may be the method's error, since the crystal has stiff bonds, with phonons up to 3323 cm⁻¹, and where such bonds swing, as in a molecular ion, this method can overstate four-phonon scattering. Without four-phonon scattering, whose calculated rates are unsure once they are so high, the mean width would be 3.8%. The fitted force constants give no imaginary phonon.", "The solution itself came to 1.24 W/(m K), as a mean over directions. That and the figures below may be far off, and count as no values. In our tests, crystals that were too anharmonic mostly came out at 0.4 to 0.9 times their measured conductivities, but CuI at 4 times. The force constants were fitted to the forces in 70 randomly displaced supercells, without the long-range forces of Born charges, which need a gap.", "By direction, the solution came to 1.16 W/(m K) along a, 1.40 along b and 0.83 along c, and its principal values are 0.82, 1.40 and 1.49. The lowest lies 6° from c.", "The heat capacity is 2.31 MJ/(m³ K). In displacements as large as classical thermal motion's, the cubic forces are 13% of the harmonic ones. The strongest bonds set that figure, which says little of a loosely held atom. Over all the modes, most of which carry little heat, the phonons' widths are on average 23.6% of their frequencies, and would be 3.8% without four-phonon scattering. Four-phonon collisions make 32% of the scattering of those that carry the heat.", "Half of the heat is carried by phonons below 205 cm⁻¹, and nine tenths below 372, in a spectrum that reaches 3323 and whose widest gap runs from 1560 to 3291. Half is carried by free paths of over 0.78 nm, in modes that hold 5.4% of the heat capacity. Half is carried by phonons that are faster than 2.1 km/s, and half by those that live longer than 0.43 ps. These medians follow whichever modes still carry the heat, so more scattering can raise them.", "By frequency, in steps of 50 cm⁻¹ from zero, the shares of the heat are 25, 9, 4, 9, 14, 15, 10, 7 and 5%, with 1% above 450. By branch, counted from the lowest at each wavevector, the first 6 carry 2, 27, 3, 1, 0 and 0%, and the other 84 together 67%.", "These are the 8 modes with the largest shares of the heat on this mesh of 210 wavevectors, each with its number of equivalent wavevectors, its frequency, speed and lifetime, and their joint share: branch 2 at q = (0, 1/5, 0), ×2, 24 cm⁻¹, 3.4 km/s, 11 ps, 6.6%; branch 2 at q = (1/3, 1/5, −1/7), ×4, 36 cm⁻¹, 3.0 km/s, 5.2 ps, 5.3%; branch 2 at q = (1/3, 0, −1/7), ×2, 30 cm⁻¹, 2.7 km/s, 6.7 ps, 3.8%; branch 2 at q = (1/3, 0, −2/7), ×2, 37 cm⁻¹, 2.6 km/s, 6.0 ps, 2.2%; branch 2 at q = (1/3, 2/5, −1/7), ×4, 53 cm⁻¹, 2.8 km/s, 2.5 ps, 1.7%; branch 2 at q = (1/3, 1/5, 0), ×4, 44 cm⁻¹, 2.8 km/s, 1.5 ps, 1.2%; branch 2 at q = (1/3, 2/5, 0), ×4, 57 cm⁻¹, 2.6 km/s, 1.6 ps, 0.9%; branch 3 at q = (0, 1/5, 1/7), ×4, 56 cm⁻¹, 4.0 km/s, 0.49 ps, 0.8%. The modes nearest Γ also stand for the longer waves that the mesh misses, so their shares, and those of the lowest frequencies, depend on the mesh. The four-phonon rates are sampled at random, so the lifetime and share of a mode that is scattered mostly that way can be far off.", "It would be 52% higher without four-phonon scattering, the same with one isotope of each element, and the same by relaxation times, which treat every collision as resisting the flow. Tunnelling between modes gives 71% of it, or 0.88 W/(m K), which is left out of the shares of the heat above. Our own correction for the longest sound waves, which phono3py's mesh samples poorly, gives 3% of the conductivity. In grains of 100 nm, whose walls scatter every phonon, it is 1.22 W/(m K), or 98% as much. That includes 0.88 W/(m K) of tunnelling, which was calculated again with the walls' scattering added to the modes' widths. Of the heat in those grains, tunnelling aside, half is carried below 217 cm⁻¹ and nine tenths below 377, and the lowest three branches carry 28%. With tunnelling, the conductivity within such a grain is 1.14 W/(m K) along a, 1.37 along b and 0.82 along c. Tunnelling isn't calculated again for the mean values without four-phonon scattering and with one isotope of each element, but is held at 0.88 W/(m K).", "By the fitted force constants, the lowest optical mode at Γ is 68 cm⁻¹, with 39% of its kinetic energy on C, 29% on F (15% on F2 and 15% on F3), 19% on N (19% on N2) and 13% on H (13% on H2); and the lowest mode of the waves that double the cell, at q = (1/2, 1/2, 1/2), is 35 cm⁻¹, with 33% of its kinetic energy on Fe (21% on Fe2 and 13% on Fe1), 31% on F (13% on F2 and 13% on F3), 17% on C and 14% on N (10% on N2). Under 40 cm⁻¹ the fit can be off by tens of cm⁻¹, and can hide a weak instability. A mode can be low because its atoms are heavy, so these shares needn't show which atom is held most loosely.", "At 300 K its phonons are strongly damped. Heat then also shifts their frequencies, which is left out, and can change the value by a third or more. The widths and the four-phonon share may be too high, and the conductivity too low, since the crystal has stiff bonds, with phonons up to 3323 cm⁻¹, and where such bonds swing, as in a molecular ion, this method can overstate four-phonon scattering. Hydrogen's zero-point motion is large, and its effect on the force constants is left out. In our test, r²SCAN gave LiH 1.5 times its measured conductivity, and NaH 3 times a pressed pellet's.", "In its harmonic spectrum, by frozen waves, a mode at Γ or on the zone's boundary is too soft, beside the calculation's noise, to be sure of its frequency or that it's real.", "The remaining notes are on the crystal's structure and ground state.", "The crystal's relaxation began in space group Imma with 30 atoms in the primitive cell, and didn't keep that symmetry.", "The ground state's Fermi level lies about 0.3 eV above a gap of about 1.5 eV, with 2 electrons between them for every 30 atoms."]}, "run_times": {"this_property": ["Drawing of randomly displaced supercells: 5 s on 4 vCPUs (AMD EPYC).", "r²SCAN single point, 74 runs (spin-polarised): from 67 s (90 atoms, 16 k-points) to 15 min (150 atoms, 36 k-points) on 16 vCPUs (AMD EPYC), summing to 4.9 h.", "phono3py and FourPhonon, phonon Boltzmann transport with three-phonon scattering and randomly sampled four-phonon processes, after a fit of force constants to given forces (30 atoms, 210 three-phonon q-points): 9.3 min on 16 vCPUs (Intel Xeon).", "Together these used 80 vCPU-hours."]}}